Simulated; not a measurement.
{"formula": "Th3Au2Si4", "space_group": "C2/m", "property": "optical response and colour of a metal", "method": {"name": "r²SCAN", "program": "dft", "known_error": "In our tests on 21 metals, its reflectance near 633 nm missed the measured one by 4 percentage points in the median, but by 19 to 28 in copper, TiN and AuAl₂, and in an earlier test by 38 in VN."}, "notes": ["The spectrum is that of independent particles, without local fields or spin–orbit coupling. The free electrons' damping isn't calculated, but taken as 0.1 eV. The transitions between bands are smeared by 0.1 eV, and their lifetimes, which would smooth peaks and dips, are left out.", "A reflectance is a flat surface's at normal incidence, and the colour is that of its mirror reflection in daylight. They and ε are means over polarisations. The film is free-standing and has that mean ε, and the sunlight is AM1.5G. The sphere is far smaller than the wavelength, and a value for a range is a mean over photon energy.", "r²SCAN puts the filled d bands of Au too high, so any transitions from them begin too low, in a true metal by some tenths of an eV.", "The lowest plasmon is taken as the first energy at which ε₁ rises through zero with an ε₂ under 2, or under 5 if that zero is sharp. The strongest peak of energy loss can lie far higher. Over 8 eV ε₁ often grazes zero, so the plasmon can be many eV wide, and another zero could have counted. Its energy hasn't been tested against measurement."], "values": {"unscreened_plasma_energy_of_free_electrons_eV": 2.47, "least_unscreened_plasma_energy_over_polarisations_eV": 2.11, "polarisation_of_plasmon_and_onset": "in the direction in which the crystal conducts best", "lowest_plasmon_eV": 15.08, "interband_onset_eV": null, "reflectance_percent": {"450 nm": 45, "550 nm": 48, "633 nm": 54, "650 nm": 55}, "permittivity_at_633_nm": {"ε1": 0.14, "ε2": 19}, "interband_ε2": {"0.5 eV": 55, "0.75 eV": 51, "1 eV": 36, "1.25 eV": 31, "1.5 eV": 28, "2 eV": 18, "3 eV": 14, "5 eV": 9.3}, "colour_CIELAB": {"L*": 76, "a*": 4, "b*": 4, "C*": 5}, "sunlight_absorbed_by_an_opaque_piece_percent": 45, "daylight_through_a_10_nm_film_percent": 27, "width_of_hyperbolic_range_eV": 0.0, "absorption_of_a_small_sphere_in_water_um2_per_um3": {"400 to 700 nm": 16, "700 to 1350 nm": 4.8}, "mean_interband_ε2_from_800_to_2500_nm": 39}, "structure": {"cell": {"a": 11.147, "b": 4.235, "c": 8.363, "beta": 99.73}, "sites": [["Th", "2a", 0, 0, 0], ["Th", "4i", 0.3347, 0, 0.3253], ["Au", "4i", 0.3873, 0, 0.7197], ["Si", "4i", 0.0605, 0, 0.398], ["Si", "4i", 0.2768, 0, 0.949]], "relaxed_in": "r²SCAN", "starting_structure": "a calculated one from the Alexandria database"}, "ground_state": {"method": "r²SCAN", "program": "dft", "energy_above_hull_meV_per_atom": 0, "magnetic_order": "none"}, "notes_on_the_results": {"notes": ["The free electrons' plasma energy is 2.47 eV (3.0 along b, 2.2 at 38° from a and 2.1 at 47° from c). The plasmon is given for light polarised in the direction in which the crystal conducts best. That polarisation's ε₁ first rises through zero at 0.63 eV, but with an ε₂ of 51 that is too damped to count as a plasmon. The lowest zero that is sharp, or has little loss, is the plasmon at 15.08 eV.", "For light polarised in the direction in which the crystal conducts best, the ε₂ of the transitions between bands is already over 1 at 0.3 eV, the lowest energy that is looked at, so no onset is given. A clear window, in which it stays under 1 just above the plasmon, is looked for only where the plasmon lies under 5 eV.", "At 633 nm, by axis, ε is −5.2 + 13i at 45° from a, 1.2 + 20i along b and 4.3 + 23i at 35° from c. Depending on the polarisation, the reflectance runs from 52 to 56%, a contrast of 4 points.", "The absorption of a small sphere of it in water has no strong, clear peak between 0.5 and 5 eV, but rises to 49 μm² per μm³ by 5 eV. The sphere's plasmon needs ε₁ near −3.5 and a small ε₂.", "From 2.71 eV to 5.33 eV, ε₁ is negative for one polarisation and positive for another, and that is the widest of several such stretches. But to count as hyperbolic it has to be larger in size than ε₂ in both, and no such range is 0.05 eV wide. Within that stretch it comes nearest at 3.72 eV, where ε is −2.6 + 13i at 31° from c and 3.2 + 10i at 41° from a."]}, "run_times": {"this_property": ["r²SCAN single point with independent-particle optics (9 atoms, 320 k-points, 80-point k-mesh for the optics, 138 bands, k·p interpolation between the k-points): 2.5 min on 4 vCPUs (Intel Xeon)."]}}